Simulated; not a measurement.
{"formula": "C6H7N3O2", "space_group": "P2_1/c", "property": "refractive index and optical absorption", "method": {"name": "r²SCAN+rVV10 by independent particles, moved to HSE06's gap, without excitons, local fields, phonons or spin–orbit coupling", "program": "dft", "known_error": "In our tests on three crystals of molecules or rare-gas atoms the refractive index was 6 to 9% too high, partly because their relaxed cells are denser than the measured ones."}, "notes": ["Local fields, which are strong in a molecule or a molecular ion, would lower the index most along its bonds, and can halve the birefringence, though they hardly changed a carbonate's.", "The onsets rest on HSE06's gap, which is too narrow in such crystals, and leave out excitons, which lower a real edge and so take back much of that error, or reverse it. In our two tests, that gap lay 0.3 and 0.4 eV above the measured edge of absorption.", "Coordinates of k are in the reciprocal axes of the conventional cell.", "The remaining notes are on the crystal's structure and ground state.", "In a crystal of molecules, the gap in r²SCAN+rVV10 was typically 35 to 45% narrower than by G₀W₀ in our tests."], "values": {"refractive_index_at_long_wavelengths": 2.0, "electronic_permittivity": 4.0, "refractive_index_at_589_nm": 2.22, "refractive_index_at_589_nm_by_polarisation": {"at 20° from a": 1.86, "along b": 2.09, "at 35° from c": 2.64}, "birefringence_at_long_wavelengths": 0.488, "birefringence_at_589_nm": 0.775, "abbe_number": 4.0, "onset_of_direct_absorption_at_1_per_μm_eV": 2.83, "onset_above_band_gap_eV": 0.06, "onset_of_direct_absorption_at_10_per_μm_eV": 2.93, "direct_absorption_at_589_nm_per_μm": 0, "efficiency_of_an_ideal_solar_cell_0.5_μm_thick_by_direct_absorption_percent": 6.5}, "structure": {"cell": {"a": 4.447, "b": 10.563, "c": 14.013, "beta": 104.45}, "sites": [["C", "4e", 0.0059, 0.0271, 0.329], ["C", "4e", 0.0132, 0.0643, 0.232], ["C", "4e", 0.1953, 0.0865, 0.4078], ["C", "4e", 0.2233, 0.1566, 0.219], ["C", "4e", 0.4008, 0.1834, 0.3954], ["C", "4e", 0.4224, 0.2176, 0.2984], ["H", "4e", 0.1532, 0.0465, 0.6608], ["H", "4e", 0.2055, 0.5506, 0.4132], ["H", "4e", 0.193, 0.0617, 0.4824], ["H", "4e", 0.2317, 0.1831, 0.145], ["H", "4e", 0.3594, 0.0421, 0.8352], ["H", "4e", 0.2069, 0.6626, 0.6637], ["H", "4e", 0.3496, 0.69, 0.7885], ["O", "4e", 0.2431, 0.6679, 0.5274], ["O", "4e", 0.4495, 0.708, 0.9374], ["N", "4e", 0.1763, 0.507, 0.3469], ["N", "4e", 0.3842, 0.6911, 0.7198], ["N", "4e", 0.4238, 0.7572, 0.5199]], "relaxed_in": "r²SCAN+rVV10", "starting_structure": "a measured one from the Crystallography Open Database"}, "ground_state": {"method": "r²SCAN+rVV10", "program": "dft", "energy_above_hull_meV_per_atom": 319, "magnetic_order": "none"}, "notes_on_the_results": {"notes": ["Every transition is moved up by 0.71 eV, which makes the least direct gap 2.82 eV, as in HSE06. The band gap in HSE06 is 2.77 eV, and without phonons nothing is absorbed between the two.", "The transition across r²SCAN+rVV10's least direct gap, at a point near k = (0.42, 0, 0.15), is weak: its Kane energy 2|p|²/m is 0.15 eV, as a mean over polarisations. The first transition at that point whose mean Kane energy is 1 eV or more lies 0.28 eV higher.", "The polarisations' onsets lie close together: their spread, from where one reaches 1 per μm to where all do, is 0.06 eV.", "Up to 10 eV, the mean ε₂, smoothed by 0.1 eV, has peaks of 9.8 at 3.2 eV, 4.0 at 5.4 eV, 3.8 at 5.8 eV and 1.9 at 7.4 eV.", "Sunlight (AM1.5G) offers 3.3 mA/cm² above the band gap of 2.77 eV, of which a film 500 nm thick on a mirror, with no reflection at its front, absorbs 2.8 by direct transitions. With only the radiative loss of a perfect absorber with that gap, a film's efficiency would be 6.5%."]}, "run_times": {"this_property": ["HSE06 single point with band energies (72 atoms, 20 k-points, bands at 8 k-points): 51 s on 32 vCPUs (Intel Xeon).", "r²SCAN+rVV10 single point with independent-particle optics (72 atoms, 36 k-points, 18-point k-mesh for the optics, 279 bands, k·p interpolation between the k-points): 55 s on 16 vCPUs (Intel Xeon).", "r²SCAN+rVV10 single point with independent-particle optics (72 atoms, 36 k-points, 1 k-point for the optics, 91 empty bands): 21 s on 16 vCPUs (AMD EPYC).", "Together these used 47 vCPU-minutes."]}}